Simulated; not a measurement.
{"formula": "GeP2S6", "space_group": "R3", "property": "band gap", "method": {"name": "HSE06, without phonons or spin–orbit coupling, but for the values that name the coupling", "program": "dft", "known_error": "In our tests on 150 semiconductors to which it gave 1 to 4 eV, HSE06 missed the measured gap by 0.3 eV on average, and was up to about 1 eV too narrow in ionic ones."}, "notes": ["HSE06's band edges were sought on its k-mesh, at points where the ground state's bands lie at or near their edges, and where its own levels pointed to a narrower gap. So a place that symmetry doesn't fix is usually taken from those bands, and is only rough.", "Coordinates of k are in the reciprocal axes of the conventional cell."], "structure": {"cell": {"a": 5.881, "c": 19.144}, "sites": [["Ge", "3a", 0, 0, 0], ["P", "3a", 0, 0, 0.2755], ["P", "3a", 0, 0, 0.39], ["S", "9b", 0.0113, 0.3548, 0.7497], ["S", "9b", 0.0129, 0.6565, 0.5833]], "relaxed_in": "r²SCAN+rVV10", "starting_structure": "a calculated one from the Alexandria database"}, "values": {"band_gap_eV": 1.79, "gap_type": "indirect", "valence_top_at": "zone-boundary point k = (0, 0.5, 1)", "conduction_bottom_at": "Γ", "least_direct_gap_eV": 1.98, "least_direct_gap_at": "near k = (0.35, 0.31, 0)", "band_gap_with_spin_orbit_eV": 1.79}, "ground_state": {"method": "r²SCAN+rVV10", "program": "dft", "energy_above_hull_meV_per_atom": 14, "band_gap_eV": 1.17, "magnetic_order": "none"}, "notes_on_the_results": {"notes": ["Spin–orbit coupling doesn't change the gap in r²SCAN on this structure, and so is taken not to change HSE06's."]}, "run_times": {"this_property": ["HSE06 single point with band energies (9 atoms, 81 k-points, bands at 7 k-points): 26 s on 16 vCPUs (AMD EPYC).", "r²SCAN single point, 2 runs (9 atoms): 12 s (4×4×4 k-mesh) and 23 s (200 k-points) on 4 vCPUs (AMD EPYC).", "r²SCAN single point with band energies, 4 runs (9 atoms, 4×4×4 k-mesh): from 10 s (bands at 15 k-points) to 17 s (bands at 69 k-points) on 4 vCPUs (AMD EPYC), summing to 54 s.", "r²SCAN+SOC single point with band energies (9 atoms, 4×4×4 k-mesh, with a search for the band edges over many further k-points): 13 s on 16 vCPUs (AMD EPYC).", "Together these used 16 vCPU-minutes.", "Of these, the runs added for a study of the band edges with spin–orbit coupling (methods run: r²SCAN, r²SCAN+SOC) used 9.4 vCPU-minutes.", "A calculation may also rest on runs that weren't added for it."]}}